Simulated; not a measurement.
{"defect": "a dangling bond on C, backed by three C (a C on a Si site of the top layer)", "passivant": "Sb in place of the C", "place": "1.1 Å into the 4H-SiC from interface 1, the Si face, (0001), of 4H-SiC under SiO₂", "stack": "SiO₂ on the polar faces of 4H-SiC (model 4)", "series": ["one dangling bond's passivants (at H183, a dangling bond on C, backed by three C (a C on a Si site of the top layer)) in a stack of SiO₂ on the polar faces of 4H-SiC (model 4), by the passivant"], "model": "The clean cell has 280 atoms and is 11.1 × 11.1 Å in the plane. It repeats 15 Å of 4H-SiC and 11 Å of amorphous SiO₂, with no vacuum. In the plane the 4H-SiC has r²SCAN's lattice constant (a = 3.078 Å). The film is one small, fully bonded network of about 2.3 g/cm³, which stands in for the glass. Interface 1 has 11 Si–O bonds to the film, with one C adatom on a hollow between three Si (the H3 site) and one C atom on a Si site of the top plane. Interface 2 has six C–Si and three C–O bonds to the film. The cell is one of 48 networks that were annealed by switching bonds under a model of springs, with eight H atoms on chosen sorts of site. The learned potential PET-MAD relaxed the lowest, and r²SCAN chose among eight for a low energy, a clean gap, a small field in the channel and a usual density. The cell was aged until 47 anneals and pushes with PET-MAD proposed nothing that r²SCAN put 0.01 eV lower. r²SCAN then relaxed its atoms and its period. A real interface has many local structures, and this is only one.", "method": "Plane-wave PAW DFT in our DFT code, with waves that fade out about a cutoff of 510 eV and end at 561, the one k-point (¼, ¼, ¼) and 0.01 eV of Gaussian smearing. The meta-GGA r²SCAN and the screened hybrid HSE06 each relaxed all the atoms, at a fixed lattice. The learned potential PET-MAD, which knows no charge, relaxed 11 starts of the bare defect and 17 with the passivant, and proposed their forms. Rough neutral single points, and then the relaxed states' orbitals, suggested which charges could be stable with the Fermi level between about -1.6 and 4.7 eV on HSE06's scale below. No charge past ±4 was tried, nor past ±2 in a cell that differs from the clean one only by an O atom or an added H. r²SCAN relaxed the likeliest forms, and any that were built by rule, with the charge +1, 0 or −1 when bare and +2, +1, 0 or −2 with the passivant. HSE06 relaxed the lowest of them, and further starts. Each charge's lowest state was then solved again with a free spin and a search for lower electronic states. A charge counts only if it stays at the defect, and its periodic images are removed by this study's own solution of Komsa and Pasquarello's model for layered dielectrics. The single points are only of the charges that HSE06 holds. So small a cell can't show a shallow level. A layer's band edges are calculated apart, in the same functional on a k-mesh, and lined up by the potential at its inner atoms. They are the bulk material's, and lack a thin layer's confinement, though a monolayer's are those of the lone sheet. A crystal's have r²SCAN's shift from spin–orbit coupling, which nothing else has, and a glass's lie in the tails of its bands. No energy has vibrations or temperature.", "known_errors": "Against 10 measured activation energies of H₂'s reaction with dangling bonds and of the H's loss, with zero-point terms, HSE06 was 0.35 eV off on average (16% of their size). That missed our marks, but beat predicting no change between like cases. The others' mean misses were: HISS 0.36 eV (17%), r²SCAN 0.39 eV (18%). At the Si and Ge of a channel, its barriers counted from H₂ in the gas were on average 0.33 eV too low (21%), and its energies to free an H atom 0.48 eV too high (18%). Some of the measured barriers count from H₂ dissolved in the oxide, which could move that first error by 0.1 eV (6%) either way. Those are all in Si, SiGe, SiC or SiO₂, and no other material's, passivant's or step's energy was checked. r²SCAN's anharmonic X–H stretches were on average 2.6% from 12 measured ones, some of them on free surfaces. That failed our check, as it did no better between like cases than predicting no change. Against 10 measured levels of dangling bonds at Si and SiC under SiO₂, HSE06 was 0.58 eV off on average (28% of the gap). That failed our check, as it did no better between like cases than predicting no change. On Si its +1/0 levels were on average 0.31 eV too low (28%), and its 0/−1 levels 0.13 eV too high (12%). On SiC those of a C adatom over a second-layer C, which may not be the measured centre, were 2.01 eV too high (62%). On the hollow site, which was tried afterwards, its +1/0 level was 0.43 eV too low (13%), and its 0/−1 level 0.92 eV too high (28%). Against 46 measured levels of main-group defects in bulk crystals, placed in the middle of such stacks' channels, HSE06 gave a value for 43, and was 0.13 eV off on average (7% of the gap). That missed our marks, but beat predicting no change between like cases. Against 24 measured levels of transition metals placed likewise, HSE06 was 0.18 eV off on average (13% of the gap). That passed our check. Against 9 measured levels in insulators, which are less surely assigned, HSE06 gave a value for 7, and was 0.54 eV off on average (8% of the insulator's calculated gap), mostly too low. That missed our marks, but beat predicting no change between like cases. Against 36 measured valence offsets at insulators, HSE06 was 0.73 eV off on average (36% of their size), mostly too low. That missed our marks, but beat predicting no change between like cases. HSE06's isotropic hyperfine couplings were a median of 22% from 9 measured ones. That missed our marks, but beat predicting no change between like cases. This stack's HSE06 barrier for holes from 4H-SiC into amorphous SiO₂, at its (0001) face, is 0.30 eV (11%) under the median of 4 laboratories' measurements, which span 1.1 eV. This stack's HSE06 barrier for electrons from the valence edge of 4H-SiC into amorphous SiO₂, at its (0001) face, is 1.05 eV (18%) under one laboratory's measurement. A 4×4 k-mesh moved r²SCAN's formation energies of seven defects by up to 0.03 eV (about 1%) in a stack on Si that is 12 Å wide, and a Si vacancy's by 0.18 eV (about 5%) in one of 11 Å. The search for forms had one round unless the method says two, and it can miss a lower one, above all in a glass. After one round, a harder search put some charge over 0.1 eV lower in r²SCAN in 18 of 70 random defects, by 0.55 eV on average (19% of those formation energies) and up to 1.3. After two, a third round did so in 8 of 50 others, by 0.47 eV on average (23% of those formation energies) and up to 1.0. A state with fewer than two unpaired electrons had our DFT code's light search for lower electronic states, and its standard one lowered none of 180 such states. In 139 defects, VASP's r²SCAN levels on the same structures differed by 0.02 eV on average (0.8% of the first layer's HSE06 gap). In 73 cases drawn at random, a wider search from another seed found a passivated form over 0.1 eV lower in r²SCAN for 21, by up to 3.44 eV (74% of its binding energy). In 69 cases, VASP's r²SCAN binding energy on the same structures differed by 0.03 eV on average (0.5%).", "notes": ["At a level outside the gap of 4H-SiC, one of the two charges would in time give its carrier to those bands. It stays at the defect here, since this thin cell's gap is wider or its own atoms hold it."], "conventions": "Edges, levels and orbitals count from each functional's own valence edge of 4H-SiC, where that layer comes nearest to the bare defect. A built-in field makes that edge vary with depth, which moves any energy that changes the charge. A binding energy is what it takes to remove the passivant, and a reaction energy is negative where passivation gives energy off. A solid element has its r²SCAN structure, a dense k-mesh, and no spin unless it's Cr, Mn, Fe, Co or Ni. An energy at an edge or at mid-gap has the Fermi level there in 4H-SiC, and each defect in its lowest held charge. Atoms keep their numbers in the clean stack, added ones follow those, and z runs across the layers. Each near atom is at its periodic image nearest the defect, so a bond may cross the cell's edge. An IAO charge is an atom's charge in our DFT code's intrinsic atomic orbitals.", "band_edges_eV": {"HSE06": {"4H-SiC": {"valence": 0.0, "conduction": 3.13}, "amorphous SiO₂": {"valence": -2.52, "conduction": 4.95}}, "HISS": {"4H-SiC": {"valence": 0.0, "conduction": 3.67}, "amorphous SiO₂": {"valence": -2.87, "conduction": 5.67}}, "TASK": {"4H-SiC": {"valence": 0.0, "conduction": 2.96}, "amorphous SiO₂": {"valence": -2.3, "conduction": 6.19}}, "r²SCAN": {"4H-SiC": {"valence": 0.0, "conduction": 2.6}, "amorphous SiO₂": {"valence": -2.1, "conduction": 4.26}}, "G₀W₀ from HSE06, in the bulk crystal, on HSE06's scale, with no like correction to the defect's levels": {"known_error": "G₀W₀'s edges aren't shown to be better than the hybrids'. It has no vertex terms or vibrations, its gap of Si is 1.41 eV, or 26% over the 1.12 measured at room temperature, and a start from r²SCAN made seven crystals' gaps 6 to 15% narrower.", "4H-SiC": {"valence": -0.68, "conduction": 3.01}}}, "reaction_energy_at_mid-gap_eV": {"exchanging atoms with rhombohedral Sb and graphite": {"HSE06": -1.97, "HISS": -2.23, "r²SCAN": -2.03}}, "effect on the gap of 4H-SiC": {"bare, it has a deep level in the gap; with the passivant, it is neutral across the gap": ["HSE06", "TASK", "r²SCAN"], "bare, it has a deep level in the gap; with the passivant, it has a deep level in the gap": ["HISS"]}, "lowest_held_charges_as_the_Fermi_level_rises_through_that_gap": {"bare": {"HSE06": ["+1", "0"], "HISS": ["+1", "0"], "TASK": ["+1", "0"], "r²SCAN": ["+1", "0"]}, "passivated": {"HSE06": ["0"], "HISS": ["+1", "0"], "TASK": ["0"], "r²SCAN": ["0"]}}, "charge_transition_levels_eV": {"bare": {"+1/0": {"HSE06": 1.48, "HISS": 1.66, "TASK": 1.17, "r²SCAN": 1.05}, "0/−1": {"HSE06": 3.35, "HISS": 3.95, "TASK": 3.08, "r²SCAN": 2.87}}, "passivated": {"+2/+1": {"HSE06": -0.82, "HISS": -0.7}, "+1/0": {"HSE06": -0.03, "HISS": 0.24, "TASK": -0.48}}}, "agreement_of_the_functionals": {"all_give_the_reaction_with_the_elements_one_sign": true}, "bare_at_mid-gap_in_HSE06": [{"charge": "0", "net_spin_moment_mu_B": 1, "atoms": [{"atom": "C169", "bonds_angstrom": {"C153": 1.575, "C152": 1.575, "C155": 1.578}, "bond_angles_degrees": [117.2, 117.7, 117.8], "iao_charge": 0.01, "iao_charge_in_the_clean_stack": -0.1}], "largest_move_of_a_host_atom_angstrom": {"within 5 Å": 0.17, "beyond": 0.01}, "hirshfeld_spins": {"C169": 0.57}, "hyperfine_couplings_MHz": [{"atom": "C169", "isotope": "C-13", "isotropic": 177.4, "principal_values": [105.4, 105.4, 321.3]}, {"atom": "Si137", "isotope": "Si-29", "isotropic": -73.7, "principal_values": [-85.5, -68.0, -67.5]}, {"atom": "Si140", "isotope": "Si-29", "isotropic": -73.6, "principal_values": [-85.3, -68.1, -67.5]}, {"atom": "C153", "isotope": "C-13", "isotropic": -19.7, "principal_values": [-21.7, -20.1, -17.3]}], "localised_orbitals": [{"eV": 1.12, "spin": "up", "filling": 1.0, "share_on_the_near_atoms": 0.83, "largest_shares": {"C169": 0.44}}], "included_correction_for_periodic_images_eV": 0.0}], "passivated_in_HSE06": [{"charge": "+2", "net_spin_moment_mu_B": 0, "atoms": [{"atom": "Sb281", "bonds_angstrom": {"C155": 2.025, "C152": 2.026, "C153": 2.028}, "bond_angles_degrees": [112.2, 112.3, 113.5], "iao_charge": 1.52}], "new_bonds_angstrom": {"C152–Sb281": 2.03, "C153–Sb281": 2.03, "C155–Sb281": 2.03}, "largest_move_of_a_host_atom_angstrom": {"within 5 Å": 0.37, "beyond": 0.08}, "localised_orbitals": [{"eV": -0.33, "spin": "both", "filling": 0.0, "share_on_the_near_atoms": 0.79, "largest_shares": {"Sb281": 0.41, "C152": 0.09, "C155": 0.09, "C153": 0.08}}], "included_correction_for_periodic_images_eV": 0.34}, {"charge": "+1", "net_spin_moment_mu_B": 1, "atoms": [{"atom": "Sb281", "bonds_angstrom": {"C152": 2.093, "C155": 2.093, "C153": 2.094}, "bond_angles_degrees": [103.9, 104.1, 104.9], "iao_charge": 1.24}], "new_bonds_angstrom": {"C152–Sb281": 2.09, "C153–Sb281": 2.09, "C155–Sb281": 2.09}, "largest_move_of_a_host_atom_angstrom": {"within 5 Å": 0.33, "beyond": 0.05}, "hirshfeld_spins": {"Sb281": 0.5, "C152": 0.08, "C155": 0.08}, "hyperfine_couplings_MHz": [{"atom": "Sb281", "isotope": "Sb-121", "isotropic": 2821.2, "principal_values": [2442.9, 2448.0, 3572.7]}, {"atom": "C152", "isotope": "C-13", "isotropic": 10.1, "principal_values": [-1.0, -0.5, 31.8]}, {"atom": "C155", "isotope": "C-13", "isotropic": 9.7, "principal_values": [-1.2, -0.6, 30.9]}, {"atom": "C153", "isotope": "C-13", "isotropic": 7.5, "principal_values": [-2.1, -1.6, 26.1]}], "localised_orbitals": [{"eV": 0.3, "spin": "down", "filling": 0.0, "share_on_the_near_atoms": 0.83, "largest_shares": {"Sb281": 0.44, "C152": 0.09, "C155": 0.09, "C153": 0.08}}], "included_correction_for_periodic_images_eV": 0.09}, {"charge": "0", "net_spin_moment_mu_B": 0, "atoms": [{"atom": "Sb281", "bonds_angstrom": {"C152": 2.17, "C155": 2.175, "C153": 2.18}, "bond_angles_degrees": [95.9, 96.4, 96.7], "iao_charge": 0.87}], "new_bonds_angstrom": {"C152–Sb281": 2.17, "C153–Sb281": 2.18, "C155–Sb281": 2.17}, "largest_move_of_a_host_atom_angstrom": {"within 5 Å": 0.29, "beyond": 0.06}, "localised_orbitals": [{"eV": -0.26, "spin": "both", "filling": 1.0, "share_on_the_near_atoms": 0.65, "largest_shares": {"Sb281": 0.34, "C152": 0.08, "C155": 0.07, "C153": 0.07}}], "included_correction_for_periodic_images_eV": 0.0, "near_atoms_angstrom": {"Sb281": [0.0, 0.0, 0.0], "C152": [-0.44, -1.82, -1.11], "C155": [1.81, 0.52, -1.09], "C153": [-1.35, 1.28, -1.13], "Si173": [2.12, 2.26, -0.57], "Si167": [-3.02, 0.76, -0.5], "Si166": [-2.17, -2.22, -0.6], "Si170": [-0.9, 2.99, -0.59], "Si177": [0.84, -3.02, -0.49], "Si172": [3.06, -0.71, -0.45], "O225": [-2.97, 0.46, 1.14], "O233": [1.91, 2.37, 1.06], "O241": [-0.96, 2.95, 1.05], "O264": [-2.32, -2.13, 1.05], "O246": [0.89, -3.08, 1.15], "Si140": [1.71, 0.5, -2.98], "Si137": [-0.42, -1.72, -2.99]}}], "charges_tried_and_not_held_with_the_passivant": {"TASK": {"+2": "a hole lay in the stack's own filled states, wholly or in part"}, "r²SCAN": {"+2": "a hole lay in the stack's own filled states, wholly or in part", "+1": "a hole lay in the stack's own filled states, wholly or in part", "−2": "an electron lay in the stack's own empty states, wholly or in part"}}, "run_times": ["r²SCAN relaxation in our DFT code, 4 runs (279 to 280 atoms): 35 to 208 s each on 16 vCPUs (AMD EPYC, Intel Xeon).", "search of the defect's forms with the learned potential PET-MAD, 2 runs (279 atoms): 244 to 263 s each on 16 vCPUs (Intel Xeon).", "r²SCAN single point with a search for lower states in our DFT code, 4 runs (279 to 280 atoms): 97 to 285 s each on 16 vCPUs (AMD EPYC, Intel Xeon).", "r²SCAN rough single points on the proposed forms in our DFT code, 3 runs (279 atoms): 55 to 281 s each on 16 vCPUs (AMD EPYC, Intel Xeon).", "HSE06 relaxation in our DFT code (280 atoms): 266 s on 16 vCPUs (AMD EPYC).", "HSE06 single point with a search for lower states in our DFT code, 4 runs (279 to 280 atoms): 32 to 41 s each on one H200.", "HSE06 relaxation in our DFT code, 3 runs (279 atoms): 14 to 23 s each on one H200.", "HISS single point with a search for lower states in our DFT code, 4 runs (279 to 280 atoms): 43 to 75 s each on one H200.", "TASK single point with a search for lower states in our DFT code, 4 runs (279 to 280 atoms): 117 to 280 s each on 16 vCPUs (AMD EPYC, Intel Xeon).", "r²SCAN relaxation in our DFT code, 11 runs (279 atoms): 10 to 26 s each on one H100.", "r²SCAN single point with a search for lower states in our DFT code (279 atoms): 15 s on one H100.", "HSE06 relaxation in our DFT code, 3 runs (279 atoms): 22 to 27 s each on one H100.", "HSE06 single point with a search for lower states in our DFT code, 3 runs (279 atoms): 37 to 39 s each on one H100.", "HISS single point with a search for lower states in our DFT code, 3 runs (279 atoms): 46 to 60 s each on one H100.", "TASK single point with a search for lower states in our DFT code, 3 runs (279 atoms): 14 to 26 s each on one H100."]}